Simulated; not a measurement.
{"material": "amorphous Al₂₅Pb₁₆Si₇Te₅₂ oxide", "family": "optical oxide films and glasses", "design": {"base": "Te", "second": "Al", "second_percent": 25, "third": "Si", "third_percent": 7, "fourth": "Pb", "fourth_percent": 16}, "nominal_atomic_percent": {"Al": 9.21, "O": 63.17, "Pb": 5.89, "Si": 2.58, "Te": 19.15}, "method": "One cell of this glass, which learned potentials quenched from the melt and DFT then relaxed. One cell's values scatter about the glass's. Springs kept the hot anions from pairing. So fast a quench leaves more disorder than a real glass has, and the composition may really crystallise or unmix. VASP then calculated the cells in r²SCAN+rVV10 at one k-point, without spin. A cell counts as relaxed if no force is over 0.15 eV/Å. A learned potential proposes how the ions follow a strain or a field, and directions in which it slides are pinned. That can leave one cell's modulus a fifth too high. The moduli are Voigt's averages, an upper bound. Neighbours are counted within 1.32 times the cation's usual distance to its three nearest anions, and their means are over the cations. The mean bond length averages each kind of bond's median. The formation energy is from the elements' crystals and molecules, whose runs had their own cutoff and k-meshes, with no correction. The electrons' responses are plain r²SCAN's. The spectrum is of independent electrons on a finer mesh, with the empty bands raised by HSE06's shift. Tauc's line is fitted where α is 30,000 to 200,000 per cm, and no gap is given where it ends well below the cells' lowest transitions. The index is at 633 nm, from ε∞ in a finite field, with that spectrum's dispersion.", "check_against_measurements": {"summary": "Against measurements on dense films and bulk glasses of oxides and oxynitrides, this method's mean error, and its root-mean-square error in a change, were: density 1% low and 5% (45 cases); Young's modulus 18% low and 21% (29 cases); index 1% high and 3% (34 cases); dielectric constant κ 3% low and 37% (76 cases); Tauc gap 13% low and 23% (31 cases, and 1 with no value). Over amorphous materials of all sorts, they were 1% high and 2% for 50 bond lengths, and 1% high and 13% for 53 coordination numbers. No formation energy or thermal conductivity was compared.", "properties": {"density": {"bar": "met", "least_change_taken_as_resolved": "12%"}, "Young's modulus": {"bar": "missed, with an error in a change of 21% (23% among films), against a bar of 11% and 64% for predicting no change", "least_change_taken_as_resolved": "26%"}, "refractive index": {"bar": "missed, with an error in a change of 4.1% among films, against a bar of 3.5% and 19% for predicting no change", "least_change_taken_as_resolved": "7%"}, "dielectric constant κ": {"bar": "missed, with an error in a change of 37% (45% among films), against a bar of 15% and 90% for predicting no change", "least_change_taken_as_resolved": "57%"}, "Tauc gap": {"bar": "missed, with an error in a change of 23%, against a bar of 9% and 39% for predicting no change", "least_change_taken_as_resolved": "26%"}, "mean bond length": {"bar": "missed, with an error in a change of 2.7% among films, against a bar of 2% and 22% for predicting no change", "least_change_taken_as_resolved": "4%"}, "mean coordination number": {"bar": "missed, with an error in a change of 13% (15% among films), against a bar of 10% and 69% for predicting no change", "least_change_taken_as_resolved": "17%"}}}, "atoms_in_the_cell": {"Al": 10, "O": 65, "Pb": 6, "Si": 3, "Te": 19}, "density_g_per_cm3": 5.272, "youngs_modulus_gpa": 48.25, "mean_coordination": 4.342, "mean_bond_length_angstrom": 2.035, "formation_energy_ev_per_atom": -1.816, "static_dielectric_constant": 16.706, "refractive_index": 2.006, "tauc_gap_ev": 3.573, "bulk_modulus_gpa": 34.557, "shear_modulus_gpa": 19.037, "electronic_dielectric_constant": 3.83, "hse06_gap_between_levels_at_gamma_ev": 3.872, "failures": [], "structure_from_the_learned_potential": {"cubic_cell_side_angstrom": 11.582, "positions_angstrom": {"Al": [[10.852, 4.859, 6.101], [6.22, 2.748, 1.168], [0.613, 8.348, 10.27], [9.694, 1.689, 5.581], [10.613, 3.472, 3.274], [3.918, 1.212, 11.352], [2.025, 5.976, 9.726], [3.904, 8.282, 10.227], [1.056, 2.278, 6.739], [9.313, 8.845, 6.1]], "O": [[2.043, 11.279, 8.57], [6.362, 0.017, 8.17], [5.184, 4.126, 0.801], [3.464, 10.778, 4.609], [4.811, 4.713, 8.199], [9.798, 3.369, 6.244], [4.629, 1.302, 9.698], [10.842, 9.792, 5.868], [7.655, 8.204, 1.954], [2.888, 2.657, 11.558], [2.019, 5.447, 8.113], [9.529, 2.247, 3.885], [4.282, 9.68, 9.225], [5.024, 8.574, 5.616], [7.733, 3.019, 0.24], [2.292, 2.372, 8.125], [8.92, 7.797, 7.546], [0.688, 10.091, 10.45], [7.726, 9.186, 5.327], [1.0, 4.742, 1.127], [2.244, 7.715, 9.968], [7.347, 5.908, 8.712], [4.057, 10.725, 1.856], [8.656, 10.288, 7.283], [7.181, 5.759, 3.353], [9.747, 7.449, 5.001], [0.612, 2.727, 3.428], [3.092, 1.647, 2.819], [10.061, 3.798, 1.632], [4.189, 8.605, 0.295], [11.013, 11.478, 3.363], [5.012, 7.107, 9.531], [10.487, 3.604, 10.749], [8.266, 10.323, 9.998], [0.065, 7.999, 0.35], [8.894, 0.111, 5.07], [0.941, 4.009, 6.213], [2.544, 9.074, 7.053], [9.678, 10.002, 0.834], [11.394, 2.466, 8.138], [8.004, 7.889, 10.831], [11.387, 1.07, 5.961], [2.071, 8.942, 1.952], [0.362, 5.772, 10.244], [0.447, 6.344, 6.033], [0.678, 1.121, 10.306], [10.565, 4.925, 4.311], [2.82, 11.466, 11.194], [6.504, 1.576, 5.319], [6.617, 2.45, 2.812], [6.743, 2.617, 8.938], [5.122, 3.874, 4.894], [5.398, 1.321, 0.648], [9.049, 1.477, 10.03], [11.165, 8.849, 3.089], [6.216, 10.402, 3.626], [3.23, 5.239, 10.785], [11.125, 8.062, 8.926], [8.628, 1.396, 7.127], [7.145, 3.863, 6.743], [10.18, 5.374, 7.671], [9.867, 6.574, 2.324], [3.066, 5.82, 5.698], [2.337, 1.855, 5.516], [4.394, 8.31, 2.933]], "Pb": [[8.783, 0.273, 2.861], [7.031, 8.788, 8.62], [4.766, 2.495, 7.375], [10.06, 11.225, 8.886], [5.305, 5.83, 6.173], [2.844, 8.383, 4.831]], "Si": [[1.632, 11.353, 10.159], [3.682, 9.122, 1.717], [1.743, 5.492, 6.539]], "Te": [[3.272, 4.293, 0.837], [7.373, 11.349, 6.243], [1.042, 2.848, 9.496], [3.553, 10.469, 7.67], [8.519, 3.269, 7.862], [2.394, 2.955, 3.963], [6.896, 3.29, 4.524], [6.531, 0.935, 9.832], [10.99, 5.231, 0.312], [11.069, 6.911, 3.832], [0.309, 11.003, 4.923], [9.461, 2.256, 0.143], [5.829, 5.389, 9.657], [0.203, 9.56, 1.451], [6.255, 8.544, 4.147], [9.742, 6.739, 8.885], [4.574, 0.096, 3.431], [7.987, 6.343, 1.822], [7.949, 9.514, 0.207]]}}, "structure_relaxed_by_dft": {"cubic_cell_side_angstrom": 11.682, "positions_angstrom": {"Al": [[10.95, 4.889, 6.166], [6.269, 2.79, 1.142], [0.63, 8.432, 10.377], [9.766, 1.713, 5.68], [10.665, 3.511, 3.34], [3.972, 1.2, 11.424], [2.013, 6.015, 9.811], [3.899, 8.345, 10.337], [1.058, 2.308, 6.811], [9.403, 8.937, 6.163]], "O": [[2.089, 11.347, 8.65], [6.43, 0.018, 8.201], [5.218, 4.154, 0.732], [3.479, 10.882, 4.611], [4.863, 4.79, 8.222], [9.877, 3.407, 6.328], [4.679, 1.234, 9.764], [10.923, 9.901, 5.932], [7.774, 8.273, 1.92], [2.952, 2.66, 11.594], [2.003, 5.513, 8.184], [9.596, 2.267, 3.97], [4.302, 9.739, 9.33], [5.111, 8.665, 5.624], [7.813, 3.06, 0.265], [2.299, 2.371, 8.194], [9.058, 7.895, 7.63], [0.713, 10.174, 10.525], [7.814, 9.35, 5.347], [1.031, 4.708, 1.088], [2.245, 7.756, 10.073], [7.314, 6.106, 8.722], [4.084, 10.849, 1.866], [8.72, 10.37, 7.344], [7.217, 5.842, 3.339], [9.824, 7.558, 5.043], [0.57, 2.767, 3.51], [3.011, 1.587, 2.884], [10.169, 3.819, 1.677], [4.168, 8.699, 0.306], [11.107, 11.55, 3.465], [5.001, 7.162, 9.652], [10.562, 3.627, 10.881], [8.357, 10.413, 10.095], [0.127, 8.075, 0.366], [8.964, 0.133, 5.158], [0.943, 4.045, 6.285], [2.639, 9.185, 7.116], [9.809, 10.033, 0.806], [11.5, 2.499, 8.217], [8.054, 7.99, 10.897], [11.466, 1.086, 6.037], [2.097, 9.051, 2.017], [0.357, 5.766, 10.347], [0.442, 6.382, 6.08], [0.698, 1.105, 10.347], [10.627, 4.972, 4.383], [2.848, 11.571, 11.273], [6.585, 1.6, 5.332], [6.616, 2.53, 2.813], [6.807, 2.594, 9.014], [5.164, 3.869, 4.951], [5.444, 1.355, 0.634], [9.143, 1.517, 10.147], [11.276, 8.888, 3.093], [6.244, 10.539, 3.672], [3.234, 5.243, 10.836], [11.262, 8.081, 9.027], [8.746, 1.425, 7.24], [7.212, 3.85, 6.823], [10.297, 5.445, 7.729], [9.928, 6.605, 2.393], [3.078, 5.854, 5.766], [2.302, 1.875, 5.557], [4.466, 8.465, 2.963]], "Pb": [[8.892, 0.282, 2.936], [7.107, 8.772, 8.757], [4.935, 2.547, 7.361], [10.115, 11.372, 8.986], [5.336, 5.877, 6.165], [2.891, 8.504, 4.898]], "Si": [[1.657, 11.439, 10.238], [3.702, 9.24, 1.738], [1.745, 5.54, 6.602]], "Te": [[3.313, 4.29, 0.774], [7.456, 11.335, 6.264], [1.066, 2.835, 9.562], [3.62, 10.571, 7.79], [8.593, 3.263, 7.934], [2.362, 2.942, 3.997], [6.933, 3.296, 4.534], [6.563, 0.901, 9.866], [11.116, 5.222, 0.318], [11.122, 6.962, 3.883], [0.306, 11.118, 5.024], [9.525, 2.286, 0.157], [5.857, 5.469, 9.678], [0.22, 9.615, 1.481], [6.288, 8.682, 4.132], [9.87, 6.795, 8.935], [4.566, 0.124, 3.44], [8.07, 6.41, 1.833], [8.067, 9.605, 0.193]]}}, "run_times": ["melt and quench on the learned potential PET-MAD-S 1.6 (with VASP's single points, to correct its pressure), 6 runs (98 to 103 atoms): 4,044 to 4,830 s each on 4 vCPUs (Intel Xeon).", "r²SCAN+rVV10 relaxation in VASP, 6 runs (98 to 103 atoms): 475 to 1,929 s each on 16 vCPUs (AMD EPYC, Intel Xeon).", "r²SCAN response to a field in VASP, 4 runs (98 to 103 atoms): 609 to 1,631 s each on 16 vCPUs (AMD EPYC, Intel Xeon).", "r²SCAN response to a field in VASP (again, by damped steps, as the Born charges had missed their sum rule), 3 runs (100 to 103 atoms): 1,778 to 2,559 s each on 16 vCPUs (AMD EPYC, Intel Xeon).", "r²SCAN+rVV10 force constants in VASP, 4 runs (98 to 103 atoms): 415 to 801 s each on 16 vCPUs (AMD EPYC, Intel Xeon).", "r²SCAN+rVV10 elastic constants in VASP, 6 runs (98 to 103 atoms): 687 to 1,783 s each on 16 vCPUs (AMD EPYC).", "HSE06 levels in VASP, 4 runs (98 to 103 atoms): 268 to 315 s each on 16 vCPUs (AMD EPYC, Intel Xeon).", "r²SCAN optical spectrum in VASP, 4 runs (98 to 103 atoms): 657 to 753 s each on 16 vCPUs (AMD EPYC, Intel Xeon)."]}